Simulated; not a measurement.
{"material": "amorphous Si₄₀Al₃₈Hf₂₂ oxide", "family": "amorphous high-κ oxides", "design": {"base": "Al", "second": "Si", "second_percent": 40, "third": "Hf", "third_percent": 22, "fourth": null, "fourth_percent": 0, "nitrogen": 0}, "nominal_atomic_percent": {"Al": 13.52, "Hf": 7.83, "O": 64.41, "Si": 14.23}, "method": "One cell of this glass, which learned potentials quenched from the melt and DFT then relaxed. One cell's values scatter about the glass's. Springs kept the hot anions from pairing. So fast a quench leaves more disorder than a real glass has, and the composition may really crystallise or unmix. VASP then calculated the cells in r²SCAN+rVV10 at one k-point, without spin. A cell counts as relaxed if no force is over 0.15 eV/Å. A learned potential proposes how the ions follow a strain or a field, and directions in which it slides are pinned. That can leave one cell's modulus a fifth too high. The moduli are Voigt's averages, an upper bound. Neighbours are counted within 1.32 times the cation's usual distance to its three nearest anions, and their means are over the cations. The mean bond length averages each kind of bond's median. The formation energy is from the elements' crystals and molecules, whose runs had their own cutoff and k-meshes, with no correction. The electrons' responses are plain r²SCAN's. The spectrum is of independent electrons on a finer mesh, with the empty bands raised by HSE06's shift. Tauc's line is fitted where α is 30,000 to 200,000 per cm, and no gap is given where it ends well below the cells' lowest transitions. The index is at 633 nm, from ε∞ in a finite field, with that spectrum's dispersion.", "check_against_measurements": {"summary": "Against measurements on dense films and bulk glasses of oxides and oxynitrides, this method's mean error, and its root-mean-square error in a change, were: density 1% low and 5% (45 cases); Young's modulus 18% low and 21% (29 cases); index 1% high and 3% (34 cases); dielectric constant κ 3% low and 37% (76 cases); Tauc gap 13% low and 23% (31 cases, and 1 with no value). Over amorphous materials of all sorts, they were 1% high and 2% for 50 bond lengths, and 1% high and 13% for 53 coordination numbers. No formation energy or thermal conductivity was compared.", "properties": {"density": {"bar": "met", "least_change_taken_as_resolved": "12%"}, "Young's modulus": {"bar": "missed, with an error in a change of 21% (23% among films), against a bar of 11% and 64% for predicting no change", "least_change_taken_as_resolved": "26%"}, "refractive index": {"bar": "missed, with an error in a change of 4.1% among films, against a bar of 3.5% and 19% for predicting no change", "least_change_taken_as_resolved": "7%"}, "dielectric constant κ": {"bar": "missed, with an error in a change of 37% (45% among films), against a bar of 15% and 90% for predicting no change", "least_change_taken_as_resolved": "57%"}, "Tauc gap": {"bar": "missed, with an error in a change of 23%, against a bar of 9% and 39% for predicting no change", "least_change_taken_as_resolved": "26%"}, "mean bond length": {"bar": "missed, with an error in a change of 2.7% among films, against a bar of 2% and 22% for predicting no change", "least_change_taken_as_resolved": "4%"}, "mean coordination number": {"bar": "missed, with an error in a change of 13% (15% among films), against a bar of 10% and 69% for predicting no change", "least_change_taken_as_resolved": "17%"}}}, "atoms_in_the_cell": {"Al": 14, "Hf": 8, "O": 65, "Si": 14}, "density_g_per_cm3": 4.418, "youngs_modulus_gpa": 120.386, "mean_coordination": 4.667, "mean_bond_length_angstrom": 1.83, "formation_energy_ev_per_atom": -3.209, "static_dielectric_constant": 8.45, "refractive_index": 1.715, "tauc_gap_ev": 6.316, "bulk_modulus_gpa": 74.369, "shear_modulus_gpa": 48.929, "electronic_dielectric_constant": 2.892, "hse06_gap_between_levels_at_gamma_ev": 5.727, "failures": [], "structure_from_the_learned_potential": {"cubic_cell_side_angstrom": 10.749, "positions_angstrom": {"Al": [[8.774, 5.71, 5.653], [1.001, 8.96, 3.869], [0.685, 1.049, 9.175], [1.611, 2.208, 1.09], [7.846, 7.657, 8.148], [5.076, 6.603, 9.592], [6.852, 5.601, 1.418], [0.13, 3.692, 2.912], [3.504, 7.037, 3.795], [2.955, 5.705, 7.009], [2.53, 5.141, 1.58], [3.74, 0.726, 10.34], [1.194, 5.761, 4.612], [3.428, 3.918, 9.652]], "Hf": [[0.228, 10.361, 6.506], [4.806, 8.963, 7.971], [9.455, 3.595, 0.094], [5.15, 8.503, 1.249], [6.978, 4.476, 9.096], [8.257, 10.713, 8.203], [10.108, 8.447, 0.104], [3.581, 1.381, 7.347]], "O": [[5.513, 7.33, 3.195], [7.517, 8.689, 4.419], [0.24, 2.987, 7.144], [3.638, 10.042, 0.775], [4.933, 4.817, 9.704], [4.124, 10.665, 8.805], [3.829, 5.394, 2.784], [8.526, 1.823, 7.558], [10.109, 7.127, 1.6], [3.775, 0.342, 4.0], [8.993, 4.198, 8.662], [8.419, 0.095, 3.489], [6.691, 6.505, 8.728], [1.295, 8.86, 0.084], [3.831, 4.153, 7.076], [9.172, 6.815, 7.107], [6.791, 9.038, 7.636], [5.71, 6.667, 0.619], [2.424, 2.162, 5.428], [8.924, 4.07, 6.067], [7.849, 6.615, 2.664], [0.186, 4.856, 10.624], [2.966, 5.861, 5.199], [6.169, 4.336, 2.35], [0.945, 5.966, 6.58], [7.227, 6.307, 5.187], [7.308, 2.824, 10.22], [5.081, 2.091, 6.257], [1.829, 9.875, 5.194], [4.077, 10.265, 6.479], [2.675, 3.617, 0.586], [1.618, 0.746, 7.639], [0.529, 3.796, 4.655], [0.372, 6.862, 9.071], [10.729, 1.212, 5.252], [5.36, 4.454, 4.888], [1.245, 5.05, 2.754], [9.259, 9.853, 1.135], [10.71, 2.646, 1.516], [1.43, 9.819, 2.453], [1.611, 7.354, 3.865], [5.131, 1.456, 0.365], [1.895, 1.015, 10.561], [3.299, 8.002, 2.02], [6.714, 9.567, 1.765], [4.921, 8.376, 9.896], [7.951, 5.162, 0.148], [10.185, 9.183, 4.548], [9.401, 4.553, 2.334], [6.449, 4.058, 7.277], [2.361, 6.238, 0.211], [0.5, 8.497, 7.087], [7.043, 0.289, 9.694], [9.942, 6.164, 4.289], [3.992, 8.438, 4.765], [10.241, 10.61, 8.526], [2.222, 4.969, 8.764], [7.653, 1.235, 1.337], [8.824, 8.539, 9.282], [3.987, 7.024, 7.906], [3.596, 2.284, 9.115], [1.928, 1.958, 2.808], [4.24, 2.802, 3.35], [8.793, 10.215, 6.223], [10.334, 2.219, 9.766]], "Si": [[1.276, 5.732, 9.869], [6.92, 7.271, 3.958], [2.329, 9.181, 1.3], [3.105, 1.815, 3.879], [3.455, 9.882, 5.033], [9.471, 6.136, 2.686], [0.072, 7.031, 7.45], [8.685, 9.762, 4.653], [5.212, 3.71, 6.321], [0.762, 2.533, 5.656], [4.932, 4.255, 3.346], [9.339, 3.222, 7.376], [6.684, 1.44, 0.036], [8.017, 10.532, 1.936]]}}, "structure_relaxed_by_dft": {"cubic_cell_side_angstrom": 10.677, "positions_angstrom": {"Al": [[8.702, 5.669, 5.613], [0.966, 8.89, 3.825], [0.695, 1.025, 9.131], [1.557, 2.162, 1.095], [7.756, 7.63, 8.059], [4.98, 6.564, 9.523], [6.817, 5.597, 1.39], [0.087, 3.678, 2.902], [3.494, 6.969, 3.787], [2.926, 5.598, 6.97], [2.499, 5.11, 1.569], [3.726, 0.738, 10.281], [1.184, 5.704, 4.587], [3.394, 3.881, 9.636]], "Hf": [[0.242, 10.29, 6.479], [4.723, 8.896, 7.898], [9.359, 3.559, 0.114], [5.122, 8.47, 1.237], [6.943, 4.497, 9.023], [8.197, 10.616, 8.184], [10.065, 8.428, 0.05], [3.577, 1.423, 7.297]], "O": [[5.443, 7.287, 3.172], [7.403, 8.678, 4.416], [0.276, 2.971, 7.1], [3.632, 9.994, 0.79], [4.895, 4.773, 9.641], [4.124, 10.614, 8.749], [3.807, 5.33, 2.753], [8.5, 1.796, 7.533], [10.06, 7.131, 1.576], [3.787, 0.275, 3.93], [8.955, 4.187, 8.608], [8.393, 0.117, 3.472], [6.602, 6.498, 8.649], [1.331, 8.795, 0.016], [3.798, 4.02, 7.0], [9.095, 6.786, 7.051], [6.707, 9.011, 7.567], [5.652, 6.633, 0.603], [2.441, 2.107, 5.376], [8.888, 4.03, 6.01], [7.789, 6.621, 2.643], [0.183, 4.817, 10.595], [2.948, 5.765, 5.166], [6.164, 4.3, 2.296], [0.919, 5.89, 6.538], [7.157, 6.284, 5.171], [7.245, 2.858, 10.165], [5.123, 2.026, 6.189], [1.808, 9.809, 5.129], [4.017, 10.23, 6.444], [2.625, 3.578, 0.608], [1.618, 0.75, 7.59], [0.552, 3.773, 4.622], [0.335, 6.81, 9.024], [10.651, 1.193, 5.21], [5.349, 4.412, 4.828], [1.201, 5.036, 2.721], [9.245, 9.849, 1.086], [10.591, 2.599, 1.545], [1.368, 9.746, 2.399], [1.611, 7.3, 3.861], [5.083, 1.494, 0.424], [1.881, 0.978, 10.51], [3.27, 7.949, 2.018], [6.709, 9.526, 1.728], [4.848, 8.339, 9.826], [7.932, 5.203, 0.12], [10.086, 9.07, 4.517], [9.3, 4.546, 2.312], [6.435, 4.053, 7.203], [2.385, 6.187, 0.177], [0.544, 8.427, 7.042], [6.982, 0.32, 9.662], [9.869, 6.134, 4.262], [3.98, 8.325, 4.833], [10.195, 10.502, 8.519], [2.186, 4.89, 8.696], [7.643, 1.294, 1.344], [8.724, 8.51, 9.199], [3.917, 6.928, 7.873], [3.572, 2.263, 9.093], [1.917, 1.904, 2.79], [4.252, 2.737, 3.302], [8.748, 10.143, 6.213], [10.288, 2.212, 9.715]], "Si": [[1.254, 5.677, 9.801], [6.849, 7.248, 3.941], [2.315, 9.123, 1.275], [3.115, 1.752, 3.829], [3.437, 9.788, 5.006], [9.411, 6.134, 2.656], [0.064, 6.975, 7.396], [8.613, 9.71, 4.641], [5.218, 3.648, 6.249], [0.781, 2.501, 5.611], [4.924, 4.198, 3.288], [9.3, 3.196, 7.332], [6.63, 1.477, 0.07], [8.005, 10.502, 1.915]]}}, "run_times": ["melt and quench on the learned potential PET-MAD-S 1.6 (with VASP's single points, to correct its pressure), 6 runs (101 to 104 atoms): 3,355 to 7,280 s each on 4 vCPUs (AMD EPYC, Intel Xeon).", "r²SCAN+rVV10 relaxation in VASP, 6 runs (101 to 104 atoms): 365 to 781 s each on 16 vCPUs (AMD EPYC, Intel Xeon).", "r²SCAN response to a field in VASP, 4 runs (101 to 104 atoms): 1,263 to 2,077 s each on 16 vCPUs (AMD EPYC, Intel Xeon).", "r²SCAN+rVV10 force constants in VASP, 4 runs (101 to 104 atoms): 542 to 841 s each on 16 vCPUs (AMD EPYC).", "r²SCAN+rVV10 elastic constants in VASP, 6 runs (101 to 104 atoms): 840 to 1,162 s each on 16 vCPUs (AMD EPYC).", "HSE06 levels in VASP, 4 runs (101 to 104 atoms): 128 to 267 s each on 16 vCPUs (AMD EPYC).", "r²SCAN optical spectrum in VASP, 4 runs (101 to 104 atoms): 474 to 806 s each on 16 vCPUs (AMD EPYC).", "r²SCAN response to a field in VASP (again, by damped steps, as the Born charges had missed their sum rule) (104 atoms): 2,233 s on 16 vCPUs (AMD EPYC)."]}